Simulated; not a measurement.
{"formula": "MnCu8Zn2", "space_group": "P-1", "property": "magnetic ground state among collinear orders", "method": {"name": "r²SCAN", "program": "dft", "known_error": "On metals of V to Ni other than oxides and halides in our tests, it told rightly whether a magnet has a net moment or is an antiferromagnet in 82 of 96, made strong magnets' net moments 14% too large on average, and gave moments to 13 of 22 that have no magnetic order. Its competing phases and elements may have used any of our builds. Put on one zero, their energies agreed within 0.13 meV per atom in nine of ten, but about one magnetic run in fifty ended in another state."}, "notes": ["The moments are spins alone, and a site's is that within a sphere whose radius is about 0.4 of its atom's shortest bond.", "A label such as Cu2 counts that element's sites, in the structure's order.", "Plain r²SCAN's moments in the antiferromagnetic metals that we tested were about right where the measured ones are large, but 1 to 2 μB too high where those are about 2 μB or less. Plain r²SCAN also gives moments, small or large, to many metals that have no magnetic order."], "caution": "Some of these results are doubtful; see the notes after them.", "values": {"magnetic_order": "antiferromagnetic", "kind_of_order_is_decided_in_this_method": true, "net_moment_μB_per_formula_unit": 0.0, "site_moments_μB": {"Mn": [3.84, -3.84], "Cu2": [0.04, -0.04], "Cu4": [0.04, -0.04]}, "list_of_orders": [{"order": "the ground state's order (spins opposed in none of the Mn–Mn pairs at 4.46 Å, none at 6.79 Å and all at 6.82 Å)", "energy_meV_per_magnetic_atom": -8.2}, {"order": "parallel spins", "energy_meV_per_magnetic_atom": 0}, {"order": "spins opposed in half of the Mn–Mn pairs at 4.46 Å, all at 6.79 Å and none at 6.82 Å", "energy_meV_per_magnetic_atom": 17.4}, {"order": "spins opposed in half of the Mn–Mn pairs at 4.46 Å, all at 6.79 Å and all at 6.82 Å", "energy_meV_per_magnetic_atom": 24}, {"order": "spins opposed in all of the Mn–Mn pairs at 4.46 Å, none at 6.79 Å and none at 6.82 Å", "energy_meV_per_magnetic_atom": 46}]}, "structure": {"cell": {"a": 4.475, "b": 4.454, "c": 6.798, "alpha": 90.53, "beta": 96.47, "gamma": 98.94}, "sites": [["Mn", "1a", 0, 0, 0], ["Cu", "2i", 0.0957, 0.1784, 0.3673], ["Cu", "2i", 0.2782, 0.5444, 0.0931], ["Cu", "2i", 0.3659, 0.7295, 0.4538], ["Cu", "2i", 0.4537, 0.9137, 0.8148], ["Zn", "2i", 0.1819, 0.3766, 0.7241]], "relaxed_in": "r²SCAN", "starting_structure": "a calculated one from the Alexandria database"}, "ground_state": {"method": "r²SCAN", "program": "dft", "energy_above_hull_meV_per_atom": 19}, "notes_on_the_results": {"notes": ["By their coarse meshes of k-points, the list's energies can be several meV off.", "Spins are parallel out to 5.80 Å, and opposed in half of the Mn–Mn pairs at 6.79 Å and in all at 7.71 Å. The spins form alternating (001) layers, 6.8 Å apart.", "This is the lowest state found from eight collinear starts. The list's distances and energies, per Mn, are from rougher runs with fewer k-points, on the structure relaxed from parallel spins. With the two compared states relaxed and with the full k-points, this state lies 7.8 meV per Mn below parallel spins. The list leaves out further states, from +39 up."]}}